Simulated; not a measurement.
{"formula": "KCN", "space_group": "Pmmn", "property": "surface energy and band edges", "of": {"face": "(1 0 0)", "termination": "half a plane of KCN, with KCN at 2.10 Å beneath it as cut"}, "method": {"name": "r²SCAN on a slab, with HSE06 for the band edges that are marked so", "program": "dft", "known_error": "In our tests on ten faces, ionisation energies were on average 0.4 eV off in HSE06 and 0.8 in r²SCAN, and up to 1.1 and 1.7 too low (MgO), and seven faces' affinities 0.3 and 0.4 eV off on average, and up to 0.9 and 1.2; the surface energy is untested."}, "notes": ["The cut leaves half of one plane on each side, and a face that ends in a whole plane can have very different values.", "The cut breaks 6.2 K–C (3.04 Å) and 6.2 K–N (2.85 Å) bonds per nm², for the two new faces together.", "The slab is bare and stoichiometric. A learned potential (PET-OMat) chose its cut and starting positions, from which r²SCAN relaxed it, with its middle held. A reconstruction may have been missed.", "The remaining notes are on the crystal's structure and ground state.", "The gap in r²SCAN is typically 20 to 30% too narrow, by our tests."], "values": {"surface_energy_J_per_m2": 0.19, "ionisation_energy_eV": 6.31, "electron_affinity_eV": 0.63, "ionisation_energy_hse06_eV": 7.07, "electron_affinity_hse06_eV": 0.18, "tensile_surface_stress_averaged_over_directions_N_per_m": 0.1, "outer_atoms_move_out_from_slab_middle_A": {"K": 0.06, "C": -0.1, "N": 0.1}}, "structure": {"origin_choice": 2, "cell": {"a": 4.199, "b": 6.085, "c": 5.3}, "sites": [["K", "2a", 0.25, 0.25, 0.225], ["C", "2b", 0.25, 0.75, 0.3593], ["N", "2b", 0.25, 0.75, 0.1387]], "relaxed_in": "r²SCAN", "starting_structure": "a calculated one from the Materials Cloud three-dimensional crystals database, as copied in the data set Massive Atomic Diversity", "slab": {"atoms": 72, "thickness_A": 25.2, "surface_cell": {"a": 6.08, "b": 10.6, "gamma": 90.0}}}, "ground_state": {"method": "r²SCAN", "program": "dft", "energy_above_hull_meV_per_atom": 121, "magnetic_order": "none"}, "notes_on_the_results": {"notes": ["Another cut of this face gives 0.22 J/m²."]}, "run_times": {"this_property": ["The learned potential PET-OMat, first guess at the structure, which DFT may not use (6 atoms): 9 s on 4 vCPUs (AMD EPYC).", "The learned potential PET-OMat, screening and relaxations of candidate slabs, 3 runs (at most 128 atoms): from 86 s (1 face) to 3.9 min (12 faces) on 16 vCPUs, summing to 6.8 min.", "r²SCAN relaxation in a fixed cell, 8 runs (cell with vacuum): from 9 s (42 atoms, 9 k-points, 3 steps) to 40 s (48 atoms, 4 k-points, 8 steps) on 16 vCPUs, summing to 2.7 min.", "r²SCAN single point, 10 runs: from 7 s (6 atoms, 80 k-points) to 58 s (48 atoms, 4 k-points, cell with vacuum) on 4 vCPUs (Intel Xeon), summing to 3.6 min.", "r²SCAN single point, 6 runs (cell with vacuum): from 17 s (72 atoms, 8 k-points) to 63 s (72 atoms, 9 k-points) on 16 vCPUs, summing to 3.0 min.", "r²SCAN single point with band energies, 4 runs (cell with vacuum): from 19 s (24 atoms, 20 k-points, bands at 33 k-points) to 1.9 min (72 atoms, 8 k-points, bands at 14 k-points) on 16 vCPUs (Intel Xeon), summing to 4.8 min.", "r²SCAN single point with band energies, 2 runs (6 atoms, 54 k-points, bands at 1 k-point): 6 s each on 4 vCPUs (Intel Xeon).", "HSE06 single point with band energies (6 atoms, 54 k-points, bands at 3 k-points): 4 s on 16 vCPUs (AMD EPYC).", "HSE06 single point, 4 runs (cell with vacuum): from 15 s (18 atoms, 9 k-points) to 64 s (48 atoms, 4 k-points) on 16 vCPUs, summing to 2.5 min.", "Together these used 5.6 vCPU-hours.", "These runs were for 4 cuts of its faces together."]}}